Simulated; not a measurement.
{"formula": "TaW4Cr", "space_group": "P4/mmm", "property": "Bader charges", "method": {"name": "r²SCAN, with Bader's analysis of the density", "program": "our DFT code", "known_error": "In our tests on over 100 crystals, our DFT code's and VASP's mean charges of an element differed by 0.01 e in the median, and by about 0.3 e at most, in perchlorates, where our DFT code's match a calculation with all the electrons."}, "notes": ["Sites are numbered by element in the order of the structure's list, and are given only where an element's atoms differ by 0.05 e or more.", "A Bader charge is not an oxidation state: in a salt it's usually smaller, and in an alloy it also counts how the atoms share the space.", "Our own script averages the atoms' charges, and gives any maximum of the density on a bond between two like atoms of a non-metal or metalloid to those atoms.", "Electrons between the atoms, as in an electride, count as an atom's unless the density has a maximum there.", "The values leave out spin–orbit coupling.", "The remaining notes are on the crystal's structure and ground state.", "r²SCAN puts the magnetic metals Cr, Fe and Co too low in energy beside many of their compounds, so one that has been made can seem unstable, most of all where that element is among its competing phases."], "values": {"mean_charges_e": {"Ta": 0.74, "W": -0.26, "Cr": 0.29}, "charges_of_unlike_sites_e": {"W1": -0.13, "W2": -0.38}, "mean_basin_volumes_Å3": {"Ta": 14.1, "W": 16.9, "Cr": 11.3}}, "structure": {"cell": {"a": 3.139, "c": 9.442}, "sites": [["Ta", "1a", 0, 0, 0], ["W", "2g", 0, 0, 0.3428], ["W", "2h", 0.5, 0.5, 0.1762], ["Cr", "1d", 0.5, 0.5, 0.5]], "relaxed_in": "r²SCAN", "starting_structure": "a calculated one from the Alexandria database"}, "ground_state": {"method": "r²SCAN", "program": "our DFT code", "energy_above_hull_meV_per_atom": 100, "magnetic_order": "none"}, "run_times": {"this_property": ["Our DFT code, r²SCAN single point with Bader charges (6 atoms, 968 k-points): 31 s on 4 vCPUs (AMD EPYC)."]}}